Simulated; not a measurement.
{"formula": "Tl2Mn2TiS6", "space_group": "C2/m", "property": "magnetic ground state among collinear orders", "method": {"name": "r²SCAN", "program": "dft", "known_error": "On metals of V to Ni other than oxides and halides in our tests, it told rightly whether a magnet has a net moment or is an antiferromagnet in 82 of 96, made strong magnets' net moments 14% too large on average, and gave moments to 13 of 22 that have no magnetic order. Its competing phases and elements may have used any of our builds. Put on one zero, their energies agreed within 0.13 meV per atom in nine of ten, but about one magnetic run in fifty ended in another state."}, "notes": ["The moments are spins alone, and a site's is that within a sphere whose radius is about 0.4 of its atom's shortest bond.", "A label such as S1 counts that element's sites, in the structure's order.", "The values with spin–orbit coupling rest on a further run, with no atom moved and the spins started along c. All the others leave it out.", "The polarisation is averaged over about 0.1 eV.", "Without a U, r²SCAN can turn an insulating sulfide or selenide with moments into a metal, as r²SCAN did GaV₄S₈ in our tests, though most such metals had no gap in HSE06 either.", "r²SCAN can give a metal moments that are too large, or that the real one lacks, and can choose the wrong order."], "caution": "Some of these results are doubtful; see the notes after them.", "structure": {"cell": {"a": 6.145, "b": 10.658, "c": 7.75, "beta": 104.91}, "sites": [["Tl", "4g", 0, 0.1659, 0], ["Mn", "4h", 0, 0.3323, 0.5], ["Ti", "2c", 0, 0, 0.5], ["S", "4i", 0.2735, 0, 0.3198], ["S", "8j", 0.2263, 0.165, 0.6797]], "relaxed_in": "r²SCAN", "starting_structure": "a calculated one from the Alexandria database"}, "values": {"magnetic_order": "ferromagnetic", "kind_of_order_is_decided_in_this_method": true, "net_moment_μB_per_formula_unit": 8.0, "magnetisation_T": 0.38, "site_moments_μB": {"Mn": 3.75, "Ti": 0.22, "S1": -0.06, "S2": -0.06}, "spin_polarisation_at_fermi_level_percent": 100, "whole_band_gap_of_the_insulating_spin_eV": 0.93, "with_spin_orbit": {"sizes_of_spin_moments_μB": {"Mn": 3.75, "Ti": 0.21}, "net_spin_moment_μB_per_formula_unit": 7.99}, "without_it_on_the_same_k_points": {"sizes_of_spin_moments_μB": {"Mn": 3.75, "Ti": 0.21}, "net_spin_moment_μB_per_formula_unit": 8.0}, "list_of_orders": [{"order": "parallel spins", "energy_meV_per_magnetic_atom": 0}, {"order": "spins opposed in none of the Mn–Mn pairs at 3.54 Å and half at 7.75 Å", "energy_meV_per_magnetic_atom": 18.9}, {"order": "spins opposed in all of the Mn–Mn pairs at 3.54 Å and none at 7.75 Å", "energy_meV_per_magnetic_atom": 23}, {"order": "spins opposed in half of the Mn–Mn pairs at 3.54 Å and all at 7.75 Å", "energy_meV_per_magnetic_atom": 32}]}, "ground_state": {"method": "r²SCAN", "program": "dft", "energy_above_hull_meV_per_atom": 35}, "notes_on_the_results": {"notes": ["By their coarse meshes of k-points, the list's energies can be several meV off.", "This is the lowest state found from 13 collinear starts. The list's distances and energies, per Mn, are from rougher runs with fewer k-points, on the structure relaxed from parallel spins. With the two compared states relaxed and with the full k-points, the best other state (spins opposed in all of the pairs at 3.54 Å and none at 7.75 Å) lies 8.1 meV per Mn higher. The list leaves out further states, from +33 up.", "The best other state, which lay at +23 meV per Mn in the rougher runs, has relaxed into a structure that differs from the ground state's by a strain of up to 1.6% and shifts of up to 0.05 Å. A start with parallel spins that is relaxed from there reaches no clearly lower form.", "It is a half-metal, with its gap in the minority spin."]}}